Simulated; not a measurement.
{"material": "amorphous SiO₂/largely crystalline HfO₂ with an oxide layer of 75% V and 25% Zr", "family": "dipole layers between amorphous silica and largely crystalline hafnia", "design": {"dopant": "Zr", "codopant": "V", "share": 75}, "added_cations_1e14_per_cm2": {"V": 5.44, "Zr": 1.81}, "method": "Learned potentials made this structure. NEP89 quenched the two films, and PET-MAD relaxed them, and then, with every mass set to 25 u, melted the middle of the stack at 5000 K, held it at 3200 K for 4.5 ps, cooled it to 1400 K in 9 ps and then to 100 K, and relaxed it. r²SCAN at 500 eV (PAW, Γ point, dipole correction) then relaxed it for up to 12 steps, towards 0.12 eV/Å. Atoms tagged 0 stayed where the potentials put them, and those tagged 2 moved as one body. The undoped stacks' and crystalline oxides' values were calculated beforehand in the DFT code, with the same PAW files. A threshold shift is the vacuum step of a blank, which is the same stack with a layer of HfO₂, less this stack's.", "check_against_measurements": "This method missed its check: for six elements, differences between mean shifts were 0.32 V off, where 0.25 was allowed and predicting no change gives 0.44. That supports a large change's direction, and not its size. The other quantities are unchecked. No measured shift was compared for V. No measured shift was compared for Zr.", "limits": "There is no silicon channel, gate metal or fixed charge, and the layer was put at the interface by hand. The potentials have no explicit long-range electrostatics. PET-MAD's energies favour large dipoles more than r²SCAN's do, so it probably exaggerates differences between layers. The slab's free faces can set its gap. The melt's height is fixed by an assumed volume for each oxide, which the added thickness mostly repeats.", "note": "This is one small glass. Its step scatters from glass to glass by 0.6 to 1.2 V, depending on the layer, so only the mean of many is a prediction. A state's shares are as the DFT code divides it among the atoms, and another division would give other shares.", "zero_of_the_shifts": "The blank only adds HfO₂ to HfO₂, which should shift nothing, yet its vacuum step lies 0.26 ± 0.05 V from that of the stack with no layer, for an unknown cause. So the zero of these shifts is unsure by about that much, and those from the blank were mostly more negative than the measured ones. This layer's mean shift is negative from the blank and positive from the stack with no layer, so the calculation doesn't show which way it moves a threshold.", "threshold_shift_of_all_cells_V": {"mean": -0.141, "standard_error": 0.065, "cells": 125, "mean_from_the_stack_with_no_layer": 0.126}, "r2SCAN": {"vacuum_step_hafnia_less_silica_eV": -1.669, "slab_gap_eV": 1.938, "highest_filled_state_shares": {"Si": 0.0, "O": 0.95, "Hf": 0.05, "Zr": 0.0, "V": 0.0}, "lowest_empty_state_shares": {"Si": 0.0, "O": 0.24, "Hf": 0.02, "Zr": 0.01, "V": 0.73}, "threshold_shift_V": 0.064, "largest_force_left_eV_per_angstrom": 0.092, "dopants": {"V": {"effective_coordination_number": 3.96, "oxygen_bond_angstrom": 1.715, "share_of_its_oxygens_on_Si": 0.17, "share_of_its_oxygens_on_Hf": 0.65}, "Zr": {"effective_coordination_number": 5.22, "oxygen_bond_angstrom": 2.06, "share_of_its_oxygens_on_Si": 0.08, "share_of_its_oxygens_on_Hf": 0.75}}, "Si_O_Si_bridges": 45, "oxygens_on_one_Si": 6, "O_O_bonds": 0}, "structure_from_the_learned_potentials": {"cell_angstrom": [10.5, 10.5, 30.0], "elements": "Si Si O O Si O O Si O Si Si Si O O O O Si Si O O O O Si O O O O O Si O Si O O O O O Si O Si O Si O O O O O O O O O Si O Si Si Si Si O Si O O O O O Si Si O O O O O O Si O Hf O Hf O O O O O O O O O Hf O Hf Hf O O O O O O Hf Hf O Hf Hf O O O O O O Hf Hf O Hf Hf Hf O O Hf O Hf O O Hf O Hf O O Hf Hf O Hf O O O O O O Hf O O O O Hf O Hf O O O O O O Zr O O V O O O O V V O O O O Zr O O V O O V O V", "tags": "011000010001101000101101010110100101011010111000000101110001111011010101222121111121211212211212111121122221112122212222222212112221112211221111111111111111111111111111111", "positions_angstrom": [[4.136, 7.156, 6.374], [8.036, 9.652, 12.941], [7.55, 2.447, 11.108], [8.192, 3.64, 8.692], [0.783, 10.255, 6.026], [3.46, 0.611, 9.058], [5.888, 6.121, 8.592], [4.192, 6.417, 11.621], [10.328, 5.417, 7.971], [1.398, 2.364, 6.519], [1.23, 7.497, 5.945], [5.888, 7.674, 13.666], [8.722, 9.406, 11.47], [1.045, 3.868, 6.095], [2.462, 2.884, 9.973], [9.166, 0.664, 8.891], [3.33, 0.616, 7.451], [4.938, 7.411, 8.989], [10.375, 0.348, 16.029], [4.761, 0.127, 6.911], [3.99, 2.994, 13.242], [8.762, 6.989, 12.09], [5.347, 4.935, 7.57], [3.177, 0.96, 11.687], [4.253, 4.158, 8.48], [6.544, 8.981, 12.944], [7.31, 9.97, 7.127], [1.37, 6.397, 9.895], [9.515, 8.066, 11.116], [4.71, 5.647, 6.255], [8.563, 3.369, 10.247], [0.608, 2.029, 7.9], [0.932, 1.259, 5.39], [1.058, 0.634, 10.1], [3.703, 7.352, 7.933], [3.9, 5.019, 10.914], [5.804, 9.42, 7.195], [4.868, 2.696, 10.699], [9.331, 5.488, 12.305], [8.168, 1.87, 6.745], [10.473, 1.508, 9.293], [9.794, 10.191, 6.622], [8.154, 0.755, 13.058], [5.709, 1.15, 12.532], [2.757, 6.794, 12.288], [0.265, 6.257, 5.502], [1.03, 7.616, 7.574], [5.348, 8.243, 6.127], [2.071, 10.156, 7.044], [5.714, 8.797, 8.699], [7.937, 3.423, 7.119], [10.032, 2.706, 10.262], [8.584, 0.428, 7.369], [2.545, 1.248, 10.231], [3.859, 3.727, 9.972], [1.343, 6.695, 11.508], [6.418, 3.913, 6.942], [10.377, 4.962, 6.408], [2.784, 7.264, 5.517], [4.445, 7.526, 10.488], [0.558, 8.116, 11.642], [8.66, 4.745, 11.049], [9.004, 4.831, 13.734], [0.256, 6.779, 8.739], [4.397, 1.967, 12.094], [5.485, 6.498, 12.585], [2.973, 2.084, 6.821], [9.575, 7.598, 9.534], [0.846, 8.879, 5.175], [0.449, 5.531, 12.198], [8.918, 4.305, 6.164], [7.146, 1.882, 12.568], [3.541, 0.357, 24.761], [10.161, 7.355, 23.298], [6.027, 2.106, 22.998], [7.933, 5.771, 20.297], [6.025, 5.605, 23.005], [4.825, 7.652, 21.225], [0.912, 7.057, 17.738], [7.614, 0.395, 16.201], [9.834, 7.28, 21.108], [2.232, 2.564, 19.316], [0.776, 9.103, 23.005], [9.665, 6.459, 15.758], [0.773, 5.606, 23.011], [0.813, 6.744, 19.739], [9.409, 10.318, 18.948], [2.248, 2.106, 24.39], [1.888, 10.451, 16.064], [8.79, 3.854, 24.766], [8.75, 2.111, 22.802], [7.534, 7.947, 20.158], [9.982, 0.476, 21.266], [3.503, 2.112, 22.806], [7.399, 0.061, 20.74], [10.161, 3.855, 23.294], [3.774, 1.932, 20.548], [7.104, 2.995, 13.755], [0.7, 0.656, 19.4], [8.442, 1.848, 20.548], [6.026, 9.104, 23.002], [2.6, 1.583, 15.303], [5.97, 5.668, 20.014], [3.502, 9.103, 22.809], [3.539, 3.855, 24.764], [8.748, 5.604, 22.809], [2.247, 5.604, 24.394], [5.965, 9.219, 20.251], [5.503, 2.185, 16.095], [9.143, 9.189, 20.557], [2.247, 9.104, 24.393], [6.3, 1.32, 17.663], [8.79, 0.358, 24.756], [8.788, 7.355, 24.768], [7.496, 9.104, 24.39], [5.953, 9.902, 18.332], [10.164, 0.356, 23.289], [6.348, 3.854, 24.815], [3.498, 5.604, 22.808], [7.498, 2.106, 24.386], [3.538, 7.354, 24.762], [4.914, 0.356, 23.291], [6.351, 0.357, 24.815], [1.098, 3.854, 24.821], [4.108, 5.736, 20.635], [7.496, 5.604, 24.393], [10.106, 2.404, 19.515], [9.255, 3.806, 18.243], [1.101, 0.356, 24.816], [1.098, 7.357, 24.825], [6.348, 7.356, 24.818], [0.675, 3.979, 17.477], [4.683, 0.107, 21.159], [1.157, 8.589, 15.462], [4.91, 3.855, 23.29], [8.75, 9.101, 22.807], [4.374, 3.803, 21.177], [3.952, 8.684, 19.132], [0.776, 2.107, 23.002], [4.911, 7.353, 23.292], [0.884, 8.939, 19.954], [7.705, 6.828, 16.553], [2.352, 7.06, 20.969], [8.061, 3.806, 20.703], [8.757, 8.562, 16.902], [7.76, 2.317, 18.558], [6.043, 7.617, 17.369], [3.651, 7.114, 16.888], [2.817, 9.058, 20.84], [4.98, 1.873, 19.039], [2.208, 0.515, 20.798], [4.671, 8.647, 17.529], [8.073, 5.549, 18.208], [7.036, 4.953, 15.713], [4.348, 5.173, 15.039], [1.902, 0.2, 17.932], [0.7, 7.055, 16.055], [3.564, 6.593, 15.284], [4.381, 7.876, 14.362], [8.94, 3.294, 16.186], [1.864, 6.075, 15.145], [3.325, 3.82, 17.076], [3.98, 2.986, 15.244], [6.921, 7.267, 14.795], [3.999, 9.689, 16.416], [8.041, 3.945, 14.906], [2.554, 5.32, 19.261], [10.058, 5.186, 19.653], [8.929, 9.931, 15.891], [8.887, 9.214, 14.258], [2.168, 3.918, 18.245]]}, "structure_after_r2SCAN": {"cell_angstrom": [10.5, 10.5, 30.0], "elements": "Si Si O O Si O O Si O Si Si Si O O O O Si Si O O O O Si O O O O O Si O Si O O O O O Si O Si O Si O O O O O O O O O Si O Si Si Si Si O Si O O O O O Si Si O O O O O O Si O Hf O Hf O O O O O O O O O Hf O Hf Hf O O O O O O Hf Hf O Hf Hf O O O O O O Hf Hf O Hf Hf Hf O O Hf O Hf O O Hf O Hf O O Hf Hf O Hf O O O O O O Hf O O O O Hf O Hf O O O O O O Zr O O V O O O O V V O O O O Zr O O V O O V O V", "tags": "011000010001101000101101010110100101011010111000000101110001111011010101222121111121211212211212111121122221112122212222222212112221112211221111111111111111111111111111111", "positions_angstrom": [[4.136, 7.156, 6.374], [7.994, 9.611, 12.944], [7.581, 2.466, 11.132], [8.192, 3.64, 8.692], [0.783, 10.255, 6.026], [3.46, 0.611, 9.058], [5.888, 6.121, 8.592], [4.179, 6.416, 11.621], [10.328, 5.417, 7.971], [1.398, 2.364, 6.519], [1.23, 7.497, 5.945], [5.866, 7.634, 13.688], [8.66, 9.342, 11.472], [1.045, 3.868, 6.095], [2.474, 2.879, 9.982], [9.166, 0.664, 8.891], [3.33, 0.616, 7.451], [4.938, 7.411, 8.989], [10.323, 0.317, 16.023], [4.761, 0.127, 6.911], [4.033, 2.988, 13.25], [8.778, 6.949, 12.138], [5.347, 4.935, 7.57], [3.207, 0.968, 11.678], [4.253, 4.158, 8.48], [6.492, 8.963, 12.975], [7.31, 9.97, 7.127], [1.376, 6.41, 9.891], [9.491, 8.025, 11.131], [4.71, 5.647, 6.255], [8.584, 3.373, 10.243], [0.608, 2.029, 7.9], [0.932, 1.259, 5.39], [1.066, 0.629, 10.105], [3.703, 7.352, 7.933], [3.873, 5.02, 10.918], [5.804, 9.42, 7.195], [4.892, 2.721, 10.702], [9.371, 5.453, 12.319], [8.168, 1.87, 6.745], [10.48, 1.498, 9.29], [9.794, 10.191, 6.622], [8.164, 0.711, 13.04], [5.734, 1.143, 12.508], [2.754, 6.822, 12.281], [0.265, 6.257, 5.502], [1.03, 7.616, 7.574], [5.348, 8.243, 6.127], [2.071, 10.156, 7.044], [5.714, 8.797, 8.699], [7.937, 3.423, 7.119], [10.046, 2.699, 10.257], [8.584, 0.428, 7.369], [2.552, 1.247, 10.232], [3.864, 3.732, 9.973], [1.344, 6.706, 11.5], [6.418, 3.913, 6.942], [10.377, 4.962, 6.408], [2.784, 7.264, 5.517], [4.461, 7.52, 10.492], [0.536, 8.114, 11.642], [8.707, 4.751, 11.037], [9.065, 4.751, 13.734], [0.256, 6.779, 8.739], [4.428, 1.97, 12.087], [5.452, 6.47, 12.607], [2.973, 2.084, 6.821], [9.562, 7.565, 9.546], [0.846, 8.879, 5.175], [0.485, 5.523, 12.203], [8.918, 4.305, 6.164], [7.174, 1.862, 12.572], [3.478, 0.402, 24.812], [10.098, 7.4, 23.348], [5.964, 2.15, 23.048], [7.901, 5.814, 20.314], [5.962, 5.649, 23.055], [4.781, 7.709, 21.274], [0.866, 7.096, 17.781], [7.563, 0.382, 16.238], [9.811, 7.329, 21.161], [2.193, 2.649, 19.41], [0.713, 9.148, 23.056], [9.655, 6.462, 15.756], [0.71, 5.651, 23.061], [0.786, 6.799, 19.784], [9.377, 10.351, 18.991], [2.185, 2.151, 24.44], [1.851, 10.472, 16.076], [8.726, 3.899, 24.817], [8.687, 2.155, 22.852], [7.501, 7.982, 20.212], [9.939, 0.518, 21.311], [3.44, 2.157, 22.856], [7.352, 0.102, 20.771], [10.098, 3.9, 23.345], [3.74, 1.975, 20.593], [7.147, 2.932, 13.802], [0.665, 0.695, 19.445], [8.401, 1.878, 20.572], [5.963, 9.149, 23.053], [2.574, 1.585, 15.287], [5.931, 5.723, 20.041], [3.438, 9.148, 22.859], [3.476, 3.899, 24.814], [8.684, 5.649, 22.86], [2.184, 5.649, 24.445], [5.925, 9.251, 20.3], [5.463, 2.175, 16.125], [9.108, 9.228, 20.603], [2.184, 9.148, 24.443], [6.26, 1.338, 17.701], [8.727, 0.402, 24.807], [8.725, 7.4, 24.818], [7.433, 9.148, 24.441], [5.893, 9.927, 18.38], [10.101, 0.4, 23.34], [6.285, 3.898, 24.866], [3.435, 5.649, 22.858], [7.435, 2.151, 24.437], [3.475, 7.399, 24.813], [4.851, 0.4, 23.342], [6.288, 0.402, 24.866], [1.035, 3.898, 24.872], [4.079, 5.775, 20.67], [7.433, 5.648, 24.443], [10.072, 2.447, 19.556], [9.224, 3.832, 18.277], [1.038, 0.401, 24.866], [1.035, 7.402, 24.876], [6.285, 7.4, 24.869], [0.65, 4.03, 17.531], [4.638, 0.134, 21.203], [1.17, 8.579, 15.482], [4.847, 3.899, 23.341], [8.687, 9.146, 22.858], [4.341, 3.848, 21.22], [3.905, 8.695, 19.157], [0.713, 2.152, 23.053], [4.848, 7.398, 23.342], [0.855, 8.974, 19.982], [7.688, 6.816, 16.555], [2.318, 7.1, 21.024], [8.032, 3.844, 20.694], [8.737, 8.548, 16.932], [7.73, 2.328, 18.578], [6.034, 7.685, 17.319], [3.644, 7.109, 16.968], [2.795, 9.088, 20.89], [4.937, 1.891, 19.083], [2.183, 0.543, 20.821], [4.64, 8.673, 17.557], [8.021, 5.557, 18.22], [7.087, 4.914, 15.714], [4.374, 5.158, 15.143], [1.833, 0.329, 17.925], [0.686, 7.062, 16.091], [3.567, 6.572, 15.369], [4.38, 7.841, 14.426], [8.982, 3.258, 16.216], [1.869, 6.041, 15.247], [3.298, 3.777, 17.122], [3.956, 2.984, 15.255], [6.925, 7.202, 14.779], [3.927, 9.695, 16.45], [8.094, 3.897, 14.926], [2.546, 5.38, 19.273], [10.006, 5.26, 19.672], [8.877, 9.916, 15.908], [8.824, 9.181, 14.28], [2.15, 3.959, 18.286]]}, "run_times": ["melt and quench of 2 cells with the learned potential PET-MAD, 64 runs (171 atoms): 2,370 to 6,006 s each on 4 vCPUs (AMD EPYC, Intel Xeon).", "r²SCAN relaxation, 128 runs (171 atoms): 114 to 1,258 s each on 16 vCPUs (AMD EPYC, Intel Xeon).", "HSE06 single point, 3 runs (171 atoms): 1,173 to 1,382 s each on 16 vCPUs (Intel Xeon)."]}